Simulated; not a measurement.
{"formula": "BaGa4O7", "space_group": "P6_3/m", "property": "electronic permittivity and Born charges", "method": {"name": "HSE06 perturbation theory, with the ions held, on the structure from r²SCAN", "program": "dft", "known_error": "In our tests of HSE06 on 19 crystals without moments, the electronic permittivity was typically 2% from the measured one, and at worst 35% too low."}, "notes": ["Those differ slightly, which adds to the error of any difference between the runs, and can by itself fail a check.", "The indices and the reflectance, at normal incidence, hold well below the gap and above the vibrations, and the polarisability is by Clausius and Mossotti's relation. A single permittivity is a mean over directions, and the single index and the reflectance follow from the mean electronic permittivity. The principal indices are listed lowest first, and the birefringence is their spread.", "Tensors have x along a and y in the plane of a and b, and a Born tensor is that of the atom at its site's listed position, with a row for each direction of the field. An element's sites are numbered in the structure's order.", "The structure's stability wasn't tested in HSE06.", "The remaining notes are on the crystal's structure and ground state.", "The gap in r²SCAN is typically 20 to 30% too narrow, by our tests."], "caution": "Some of these results are doubtful; see the notes after them.", "structure": {"cell": {"a": 5.08, "c": 13.707}, "sites": [["Ba", "2c", "1/3", "2/3", 0.25], ["Ga", "4e", 0, 0, 0.115], ["Ga", "4f", "1/3", "2/3", 0.5067], ["O", "2a", 0, 0, 0.25], ["O", "12i", 0.0076, 0.3557, 0.081]], "relaxed_in": "r²SCAN", "starting_structure": "a guess, made by putting other elements into another crystal's structure, and relaxing or resizing it with learned potentials"}, "values": {"electronic_permittivity": 3.38, "refractive_index": 1.84, "principal_refractive_indices": [1.835, 1.841, 1.841], "birefringence": 0.005, "reflectance_below_the_gap": 0.087, "electronic_polarisability_Å3_per_formula_unit": 16.2, "electronic_permittivity_tensor": [[3.39, 0, 0], [0, 3.39, 0], [0, 0, 3.37]], "born_charges_e": [{"site": "Ba", "mean": 2.69, "tensor": [[2.35, 0, 0], [0, 2.35, 0], [0, 0, 3.37]]}, {"site": "Ga1", "mean": 2.84, "tensor": [[2.74, 0.03, 0], [-0.03, 2.74, 0], [0, 0, 3.04]]}, {"site": "Ga2", "mean": 3.19, "tensor": [[3.44, -0.03, 0], [0.03, 3.44, 0], [0, 0, 2.69]]}, {"site": "O1", "mean": -2.17, "tensor": [[-1.62, 0.01, 0], [-0.01, -1.62, 0], [0, 0, -3.25]]}, {"site": "O2", "mean": -2.1, "tensor": [[-2.08, 0.07, -0.34], [0.07, -2.28, 0.28], [-0.35, 0.26, -1.93]]}]}, "ground_state": {"method": "r²SCAN", "program": "dft", "energy_above_hull_meV_per_atom": 0, "magnetic_order": "none"}, "notes_on_the_results": {"notes": ["The field's k-mesh was a little too coarse. So HSE06's response is corrected by two thirds of the change that r²SCAN shows from that mesh to a converged one, since HSE06's electronic permittivity changed by about that share in our tests. Uncorrected, the mean electronic permittivity is 3.37.", "The remaining notes are on the crystal's structure and ground state.", "Learned potentials relaxed some other structures of this formula and put them higher, and DFT didn't calculate them, so one may still be lower."]}, "run_times": {"this_property": ["HSE06 single point (24 atoms, 18 k-points): 18 s on 16 vCPUs (AMD EPYC).", "HSE06 DFPT permittivity and Born charges with their ground state (24 atoms, 18 k-points): 8.4 min on 16 vCPUs (AMD EPYC).", "r²SCAN DFPT permittivity and Born charges with their ground state (24 atoms, 18 k-points): 45 s on 16 vCPUs (AMD EPYC).", "r²SCAN DFPT permittivity and Born charges with their ground state (24 atoms, 50 k-points, 50-point k-mesh for the density and further k-points of its own for the field's response): 26 s on 16 vCPUs (AMD EPYC).", "Together these used 2.6 vCPU-hours."]}}